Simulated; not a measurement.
{"formula": "PtCu4Au", "space_group": "Pmmm", "property": "relaxed structure and formation energy", "method": {"name": "r²SCAN", "program": "dft", "known_error": "On alloys and other crystals with few anions or none in our tests, it missed measured formation enthalpies by 0.05 eV per atom and volumes by 1.5% on average. Its competing phases and elements may have used any of our builds. Put on one zero, their energies agreed within 0.13 meV per atom in nine of ten, but about one magnetic run in fifty ended in another state."}, "notes": ["A learned potential took the relaxation's first steps, and DFT finished it. No distortion of lower symmetry was looked for, except any that an order of spins or orbitals brings, so the crystal may be unstable against one.", "The values with spin–orbit coupling rest on a further run, with no atom moved. All the others leave it out.", "The hull is built from a list of measured and predicted phases of these elements, in the same method. Most of those were relaxed by a learned potential and then loosely by DFT, which in a few left the potential's cell as it was.", "In our tests the cohesive energies of 22 transition metals missed by 0.4 eV per atom on average, and a compound carries its elements' errors in proportion.", "The states at the Fermi level are averaged over about 0.1 eV.", "A label such as Cu1 counts that element's sites, in the structure's order.", "The formation energy is relative to fcc Pt, fcc Cu and fcc Au.", "Our list of phases has no other structure of this formula, so none was compared."], "values": {"formation_energy_eV_per_atom": -0.094, "energy_above_hull_meV_per_atom": 30, "cohesive_energy_eV_per_atom": 4.21, "band_gap_eV": 0.0, "states_at_fermi_level_per_eV_per_atom": 0.29, "unenhanced_sommerfeld_coefficient_mJ_per_K2_per_mol_of_atoms": 0.68, "density_g_per_cm3": 13.53, "volume_Å3_per_atom": 13.22, "magnetic_order": "none", "formation_energy_with_spin_orbit_eV_per_atom": -0.094, "band_gap_with_spin_orbit_eV": 0.0, "states_at_fermi_level_with_spin_orbit_per_eV_per_atom": 0.3, "dimensions_of_bonding": 3, "is_polar": false, "nearest_neighbours_Å": {"Cu–Cu": 2.58, "Pt–Cu": 2.6, "Cu–Au": 2.68}, "neighbours": {"Pt": "10 Cu (2 at 2.60 and 8 at 2.62 Å) and 2 Pt at 2.75 Å [cuboctahedron]", "Cu1": "7 Cu (4 at 2.58, 2 at 2.75 and 1 at 2.89 Å), 1 Pt at 2.60 Å and 4 Au at 2.68 Å [cuboctahedron]", "Cu2": "7 Cu (4 at 2.58, 1 at 2.69 and 2 at 2.75 Å), 4 Pt at 2.62 Å and 1 Au at 2.70 Å [cuboctahedron]", "Au": "10 Cu (8 at 2.68 and 2 at 2.70 Å) and 2 Au at 2.75 Å [cuboctahedron]"}, "lowest_mixture_of_other_formulas": [{"formula": "PtCu3", "space_group": "P4/mmm", "share_of_atoms": 0.667, "formation_energy_eV_per_atom": -0.16, "structure_is_by_analogy": true}, {"formula": "CuAu", "space_group": "P4/mmm", "share_of_atoms": 0.333, "formation_energy_eV_per_atom": -0.055, "structure_is_from": "the Materials Project"}], "energy_above_that_mixture_meV_per_atom": 30}, "structure": {"cell": {"a": 2.752, "b": 3.565, "c": 8.086}, "sites": [["Pt", "1a", 0, 0, 0], ["Cu", "2q", 0, 0, 0.3213], ["Cu", "2t", 0.5, 0.5, 0.1663], ["Au", "1h", 0.5, 0.5, 0.5]], "relaxed_in": "r²SCAN", "before_relaxation": {"source": "a calculated one from the Alexandria database", "space_group": "Pmmm", "cell": {"a": 2.784, "b": 3.596, "c": 8.219}, "sites": [["Pt", "1a", 0, 0, 0], ["Cu", "2q", 0, 0, 0.3207], ["Cu", "2t", 0.5, 0.5, 0.1661], ["Au", "1h", 0.5, 0.5, 0.5]]}}, "notes_on_the_results": {"notes": ["No lower state came from starting with parallel or opposed spins."]}, "run_times": {"relaxation_and_ground_state": ["The learned potential PET-MAD, first guess at the structure, which DFT may not use (6 atoms): 17 s on 4 vCPUs (AMD EPYC).", "r²SCAN single point, 15 runs: from 9 s (6 atoms, 378 k-points, light settings) to 31 s (12 atoms, 220 k-points, spin-polarised, light settings) on 4 vCPUs (AMD EPYC), summing to 4.2 min.", "r²SCAN relaxation (6 atoms, 480 k-points, 7 steps): 26 s on 4 vCPUs (AMD EPYC).", "r²SCAN relaxation (6 atoms, 1,040 k-points, 6 steps): 17 s on 16 vCPUs (AMD EPYC).", "r²SCAN single point with band energies (6 atoms, 576 k-points, bands at 471 k-points): 11 s on 16 vCPUs (AMD EPYC).", "r²SCAN single point with density of states (6 atoms, 288 k-points, 2,304-point k-mesh for the density of states): 18 s on 4 vCPUs (AMD EPYC).", "r²SCAN+SOC single point with density of states (6 atoms, 288 k-points, 2,304-point k-mesh for the density of states): 31 s on 16 vCPUs (AMD EPYC).", "Together these used 37 vCPU-minutes."]}}